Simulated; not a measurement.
{"formula": "La14AlBi", "space_group": "P4/mmm", "property": "magnetic moments under pressure", "method": {"name": "r²SCAN, from cells of slightly less and more volume with the shape and atoms relaxed, at 0 K", "program": "dft", "known_error": "In our tests of r²SCAN on three strongly magnetic metals, the net moment's fall with pressure was within 12% of the measured one in two of them, but three times too small in YFe₂, and in 29 crystals whose d ln m/d ln V was 1 or more, another meta-GGA found no magnetic order in half, and typically differed by a factor of two in the rest."}, "notes": ["The values leave out spin–orbit coupling."], "caution": "The crystal's structure or ground state is in some doubt; see the notes after the results.", "structure": {"cell": {"a": 7.283, "c": 10.471}, "sites": [["La", "1a", 0, 0, 0], ["La", "1c", 0.5, 0.5, 0], ["La", "2e", 0, 0.5, 0.5], ["La", "2f", 0, 0.5, 0], ["La", "8r", 0.2444, 0.2444, 0.2604], ["Al", "1b", 0, 0, 0.5], ["Bi", "1d", 0.5, 0.5, 0.5]], "relaxed_in": "r²SCAN", "starting_structure": "a calculated one from the Alexandria database"}, "values": {"log_moment_slope_with_log_volume": 2.52, "hydrostatic_bulk_modulus_GPa": 29.8}, "ground_state": {"method": "r²SCAN", "program": "dft", "energy_above_hull_meV_per_atom": 43, "magnetic_order": "antiferromagnetic"}, "notes_on_the_results": {"notes": ["With 2% less and more volume (steps of 0.02 in ln V), and the shape and atoms relaxed, in the same magnetic order, the pressure changes by +0.61 and −0.58 GPa, which is a bulk modulus of 29.8 GPa. Each 1% of volume changes a by 0.36% and c by 0.27%.", "The integral of the spin density's size, which is 0.52 μB per atom, changes by −5.38% when squeezed and by +4.72% when stretched, so d ln m/d ln V is 2.52.", "The remaining notes are on the crystal's structure and ground state.", "Only some starts reach its moments, and DFT often gives such a metal moments that the real one lacks, so this one's may not be real."]}, "run_times": {"this_property": ["r²SCAN relaxation in a fixed cell, 5 runs (32 atoms, 100 k-points, spin-polarised): from 3.5 min (2 steps) to 5.5 min (3 steps) on 16 vCPUs (Intel Xeon), summing to 23 min."]}}